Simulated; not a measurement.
{"formula": "PbMn3I8", "space_group": "R-3m", "property": "relaxed structure and formation energy", "method": {"name": "r²SCAN+U+rVV10 (U = 1.7 eV on Mn)", "program": "dft", "known_error": "On oxides and halides with a U in our tests, it missed measured formation enthalpies by 0.03 eV per atom and volumes by 2% on average. Its competing phases and elements may have used any of our builds. Put on one zero, their energies agreed within 0.13 meV per atom in nine of ten, but about one magnetic run in fifty ended in another state."}, "notes": ["A learned potential took the relaxation's first steps, and DFT finished it. No distortion of lower symmetry was looked for, except any that an order of spins or orbitals brings, so the crystal may be unstable against one.", "The values with spin–orbit coupling rest on a further run, with no atom moved and the spins started along c. All the others leave it out. In our tests on four compounds of Pb, formation energies lay 0.12 eV per atom below measured enthalpies on average without the coupling, and 0.03 below with it.", "The hull is built from a list of measured and predicted phases of these elements, in the same method. Most of those were relaxed by a learned potential and then loosely by DFT, which in a few left the potential's cell as it was.", "The energies of the metals with a U, and of O₂, F₂ and Cl₂, each have a shift that is fitted to measured formation enthalpies.", "A label such as I1 counts that element's sites, in the structure's order.", "The formation energy is relative to fcc Pb, Mn's fitted energy and solid I₂.", "Our list of phases has no other structure of this formula, so none was compared.", "Its gap is called direct or indirect in the zone of the magnetic cell, which is twice as large as the crystal's primitive cell and folds its bands.", "In our tests on five chlorides and bromides, the gap in r²SCAN with a U was up to 1.5 eV too narrow.", "With spin–orbit coupling a gap in r²SCAN+U+rVV10 is usually too narrow, so it needn't be nearer the real one than the gap without.", "r²SCAN+U+rVV10 can choose the wrong magnetic order, or give one to a crystal that really has none."], "caution": "Some of these results are doubtful; see the notes after them.", "values": {"formation_energy_eV_per_atom": -0.796, "energy_above_hull_meV_per_atom": 23, "band_gap_eV": 2.9, "gap_is_direct": false, "least_direct_gap_eV": 3.02, "density_g_per_cm3": 5.28, "volume_Å3_per_atom": 36.39, "magnetic_order": "antiferromagnetic", "kind_of_order_is_decided_in_this_method": true, "net_moment_μB_per_formula_unit": 0.0, "formation_energy_with_spin_orbit_eV_per_atom": -0.761, "band_gap_with_spin_orbit_eV": 2.63, "dimensions_of_bonding": 2, "is_polar": false, "nearest_neighbours_Å": {"Mn–I": 2.94, "Pb–I": 3.15}, "neighbours": {"Pb": "6 I at 3.15 Å [PbI₆ octahedron, angles 87 to 93°]", "Mn": "6 I (4 at 2.94 and 2 at 2.97 Å) [MnI₆ octahedron, angles 85 to 95°]", "I1": "3 Mn at 2.97 Å", "I2": "2 Mn at 2.94 Å and 1 Pb at 3.15 Å"}, "lowest_mixture_of_other_formulas": [{"formula": "MnI2", "space_group": "P-3m1", "share_of_atoms": 0.75, "formation_energy_eV_per_atom": -0.848, "structure_is_from": "the Materials Project"}, {"formula": "PbI2", "space_group": "P6_3mc", "share_of_atoms": 0.25, "formation_energy_eV_per_atom": -0.732, "structure_is_from": "the Materials Project"}], "energy_above_that_mixture_meV_per_atom": 23}, "structure": {"cell": {"a": 8.545, "c": 20.715}, "sites": [["Pb", "3a", 0, 0, 0], ["Mn", "9e", 0.5, 0, 0], ["I", "6c", 0, 0, 0.2538], ["I", "18h", 0.1549, 0.8451, 0.5835]], "relaxed_in": "r²SCAN+U+rVV10 (U = 1.7 eV on Mn)", "before_relaxation": {"source": "a calculated one from the Alexandria database", "space_group": "C2/m", "cell": {"a": 14.923, "b": 8.613, "c": 9.087, "beta": 124.14}, "sites": [["Pb", "2a", 0, 0, 0], ["Mn", "2b", 0, 0.5, 0], ["Mn", "4e", 0.25, 0.25, 0], ["I", "4i", 0.2577, 0, 0.2269], ["I", "4i", 0.2599, 0, 0.7849], ["I", "8j", 0.0123, 0.27, 0.7728]]}}, "notes_on_the_results": {"notes": ["The crystal's relaxation began in space group C2/m with 12 atoms in the primitive cell, and ended within 0.03 Å of the higher symmetry of space group R-3m.", "Through its 6 I, Pb shares edges with 6 Mn. Through its 6 I, Mn shares edges with 2 Pb and 4 Mn.", "The strongest bonds, judged by their lengths, form layers, and the shortest contact between those is I–I at 4.15 Å.", "Occupations of the d shells' natural orbitals, out of 1 for each spin, with U = 1.7 eV on Mn: Mn, majority 1.00 × 5 and minority 0.11, 0.10, 0.02 × 3.", "Its band edges weren't searched for again with spin–orbit coupling, so its gap with that may be too wide."]}, "run_times": {"relaxation_and_ground_state": ["The learned potential PET-OMat, first guess at the structure, which DFT may not use (12 atoms): 7 s on 4 vCPUs (AMD EPYC).", "r²SCAN+U+rVV10 single point, 3 runs (12 atoms, spin-polarised): from 21 s (24 k-points, light settings) to 29 s (24 k-points) on 4 vCPUs (Intel Xeon), summing to 73 s.", "r²SCAN+U+rVV10 single point, 10 runs (spin-polarised, light settings): from 8 s (12 atoms, 24 k-points) to 40 s (24 atoms, 36 k-points) on 16 vCPUs, summing to 2.6 min.", "r²SCAN+U+rVV10 relaxation, 8 runs (spin-polarised): from 15 s (12 atoms, 96 k-points, 2 steps) to 62 s (24 atoms, 63 k-points, 2 steps) on 16 vCPUs, summing to 4.6 min.", "r²SCAN+U+rVV10 single point with band energies, 3 runs (24 atoms, spin-polarised): from 21 s (16 k-points, bands at 8 k-points) to 43 s (63 k-points, bands at 25 k-points) on 16 vCPUs, summing to 97 s.", "r²SCAN+U+rVV10+SOC single point with band energies (24 atoms, 16 k-points, bands at 8 k-points): 90 s on 16 vCPUs (Intel Xeon).", "Together these used 2.8 vCPU-hours."]}}